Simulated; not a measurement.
{"formula": "Zn2GeF8", "space_group": "C2/m", "property": "lattice thermal conductivity", "of": {"temperature_K": 600}, "method": {"name": "the phonons' Boltzmann equation with three-phonon, four-phonon and isotope scattering, and wave-like tunnelling between branches, on forces from r²SCAN", "program": "The DFT code, phono3py 4.13 and FourPhonon 1.3, with our own scripts for the force constants", "known_error": "In our tests near 300 K, some in PBEsol, crystals that were too anharmonic for this method or had imaginary modes came out at 0.3 to 4 times the measured value."}, "notes": ["The crystal is taken as perfectly ordered, and any mixing of its elements on one kind of site, as in a solid solution, would usually lower the conductivity, and greatly if their masses differ widely.", "An element's sites are numbered in the order in which the structure lists them.", "Wavevectors q are in the reciprocal axes of the conventional cell.", "The remaining notes are on the crystal's structure and ground state.", "The gap of a halide in r²SCAN is typically 25 to 35% too narrow, by our tests."], "caution": "Some of these results are doubtful; see the notes after them.", "values": {"conductivity_W_per_m_K": null}, "structure": {"cell": {"a": 8.918, "b": 6.625, "c": 4.235, "beta": 90.51}, "sites": [["Zn", "4i", 0.3775, 0, 0.7498], ["Ge", "2a", 0, 0, 0], ["F", "4i", 0.1582, 0, 0.737], ["F", "4i", 0.3986, 0, 0.2568], ["F", "8j", 0.0961, 0.1926, 0.223]], "relaxed_in": "r²SCAN", "starting_structure": "a calculated one from the Alexandria database"}, "ground_state": {"method": "r²SCAN", "program": "dft", "energy_above_hull_meV_per_atom": 64, "magnetic_order": "none"}, "notes_on_the_results": {"notes": ["The conductivity isn't settled, since at 600 K the calculated widths of its phonons are on average 12.4% of their frequencies, and we trust this perturbation theory only up to 8%. The fitted force constants give no imaginary phonon.", "The solution itself came to 1.78 W/(m K), as a mean over directions. That and the figures below may be far off, and count as no values. In our tests, crystals that were too anharmonic mostly came out at 0.4 to 0.9 times their measured conductivities, but CuI at 4 times. The force constants were fitted to the forces in 128 randomly displaced supercells, with Born charges found by perturbation theory with r²SCAN.", "By direction, the solution came to 1.67 W/(m K) along a, 2.07 along b and 1.60 along c.", "The heat capacity is 3.45 MJ/(m³ K). In displacements as large as classical thermal motion's, the cubic forces are 25% of the harmonic ones. The strongest bonds set that figure, which says little of a loosely held atom. Over all the modes, most of which carry little heat, the phonons' widths are on average 12.4% of their frequencies. Four-phonon collisions make 30% of the scattering of those that carry the heat.", "Half of the heat is carried by phonons below 55 cm⁻¹, and nine tenths below 255, in a spectrum that reaches 675 and whose widest gap runs from 441 to 476. Half is carried by free paths of over 5.4 nm, in modes that hold 0.93% of the heat capacity. Half is carried by phonons that are faster than 2.3 km/s, and half by those that live longer than 1.6 ps. These medians follow whichever modes still carry the heat, so more scattering can raise them.", "By frequency, in steps of 50 cm⁻¹ from zero, the shares of the heat are 41, 33, 9, 4, 2, 2, 2, 1 and 1%, with 5% above 450. By branch, counted from the lowest at each wavevector, the first 6 carry 27, 28, 17, 4, 3 and 1%, and the other 27 together 19%.", "These are the 8 modes with the largest shares of the heat on this mesh of 770 wavevectors, each with its number of equivalent wavevectors, its frequency, speed and lifetime, and their joint share: branch 2 at q = (0, 0, 1/11), ×2, 16 cm⁻¹, 2.3 km/s, 46 ps, 3.2%; branch 2 at q = (0, 1/7, 0), ×2, 17 cm⁻¹, 2.4 km/s, 34 ps, 2.5%; branch 3 at q = (1/5, 0, 0), ×2, 40 cm⁻¹, 5.2 km/s, 5.9 ps, 2.3%; branch 1 at q = (0, 1/7, 0), ×2, 14 cm⁻¹, 2.0 km/s, 43 ps, 2.3%; branch 2 at q = (1/5, 0, 0), ×2, 14 cm⁻¹, 2.0 km/s, 38 ps, 2.1%; branch 1 at q = (0, 1/7, 1/11), ×4, 19 cm⁻¹, 2.3 km/s, 16 ps, 1.9%; branch 1 at q = (1/5, 1/7, 0), ×4, 20 cm⁻¹, 2.1 km/s, 16 ps, 1.6%; branch 1 at q = (0, 0, 1/11), ×2, 12 cm⁻¹, 2.2 km/s, 25 ps, 1.6%. The modes nearest Γ also stand for the longer waves that the mesh misses, so their shares, and those of the lowest frequencies, depend on the mesh. The four-phonon rates are sampled at random, so the lifetime and share of a mode that is scattered mostly that way can be far off.", "It would be 31% higher without four-phonon scattering, the same with one isotope of each element, and the same by relaxation times. Tunnelling between modes gives 36% of it, or 0.64 W/(m K), which is left out of the shares of the heat above. Our own correction for the longest sound waves, which phono3py's mesh samples poorly, gives 8% of the conductivity. In grains of 100 nm, whose walls scatter every phonon, it is 1.62 W/(m K), or 91% as much. That includes 0.64 W/(m K) of tunnelling, which was calculated again with the walls' scattering added to the modes' widths. Of the heat in those grains, tunnelling aside, half is carried below 62 cm⁻¹ and nine tenths below 293, and the lowest three branches carry 68%. With tunnelling, the conductivity within such a grain is 1.53 W/(m K) along a, 1.89 along b and 1.46 along c. Tunnelling isn't calculated again for the mean values without four-phonon scattering and with one isotope of each element, but is held at 0.64 W/(m K).", "By the fitted force constants, the lowest optical mode at Γ is 70 cm⁻¹, moving the atoms mostly along c, with 56% of its kinetic energy on Zn, 27% on F (18% on F3) and 17% on Ge; and the lowest mode of the waves that double the cell, at the zone-boundary point q = (1, 0, 0), is 41 cm⁻¹, moving the atoms mostly along c, with 47% of its kinetic energy on Zn, 34% on F (20% on F3) and 19% on Ge. A mode can be low because its atoms are heavy, so these shares needn't show which atom is held most loosely.", "At 600 K its phonons are strongly damped. Heat then also shifts their frequencies, which is left out, and can change the value by a third or more.", "A separate calculation of its harmonic spectrum, by frozen waves, found no imaginary mode at its own wavevectors."]}, "run_times": {"this_property": ["Drawing of randomly displaced supercells: 1 s on 4 vCPUs (AMD EPYC).", "r²SCAN single point, 30 runs (55 atoms): from 3 s (2×2×2 k-mesh) to 14 s (12 k-points) on 16 vCPUs, summing to 3.3 min.", "r²SCAN single point, 102 runs: from 9 s (33 atoms, 6 k-points) to 29 s (55 atoms, 6 k-points) on 4 vCPUs (Intel Xeon), summing to 30 min.", "r²SCAN DFPT permittivity and Born charges with their ground state (11 atoms, 80 k-points, further k-points of its own for the field's response): 6 s on 16 vCPUs (AMD EPYC).", "phono3py and FourPhonon, phonon Boltzmann transport with three-phonon scattering and randomly sampled four-phonon processes, after a fit of force constants to given forces (11 atoms, 770 three-phonon q-points): 4.8 min on 16 vCPUs (Intel Xeon).", "Together these used 4.2 vCPU-hours."]}}